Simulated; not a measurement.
{"formula": "Ba2(O2)F6", "space_group": "P-1", "property": "effective masses", "method": {"name": "r²SCAN without spin–orbit coupling or phonons, as the bare bands' conductivity masses, averaged over each edge's carriers at 300 K", "program": "The DFT code and BoltzTraP2 26.3.1"}, "notes": ["A carrier's mass is the harmonic mean over directions.", "The distance to the next band is the least at one k-point, among the states within 0.1 eV of the edge.", "The moments are held in their order, which a real crystal may have lost at 300 K. Another order, even of nearly the same energy, can halve or double a heavy mass.", "Values are capped at 50 mₑ. A heavier mass is only rough, and the interpolation's noise can make it far too light.", "The remaining notes are on the crystal's structure and ground state.", "Where the moments lie on non-metals, the gap in r²SCAN can be far narrower than a hybrid functional's.", "r²SCAN can choose the wrong magnetic order, or give one to a crystal that really has none."], "caution": "Some of these results are doubtful; see the notes after them.", "structure": {"cell": {"a": 4.629, "b": 5.066, "c": 8.08, "alpha": 72.51, "beta": 73.48, "gamma": 89.37}, "sites": [["Ba", "2i", 0.1741, 0.1384, 0.1512], ["O", "2i", 0.4969, 0.5117, 0.5693], ["F", "2i", 0.0119, 0.1971, 0.489], ["F", "2i", 0.2345, 0.6777, 0.0337], ["F", "2i", 0.3559, 0.1521, 0.7829]], "relaxed_in": "r²SCAN", "starting_structure": "a calculated one from the Alexandria database"}, "values": {"electron_mass_mₑ": 18, "electron_masses_by_direction_mₑ": {"at 2° from [110]": 6.4, "at 7° from the normal to the ab plane": "over 50", "at 8° from [1−10]": "over 50"}, "electron_density_of_states_mass_mₑ": 15, "effective_density_of_conduction_states_at_300_K_per_cm3": 1.5e+21, "distance_to_the_next_conduction_band_of_its_spin_eV": 0.15, "hole_mass_mₑ": 7.1, "hole_masses_by_direction_mₑ": {"at 26° from the normal to the ac plane": 2.6, "at 18° from [1−1−1]": 42, "at 26° from [111]": "over 50"}, "hole_density_of_states_mass_mₑ": 13, "effective_density_of_valence_states_at_300_K_per_cm3": 1.2e+21, "distance_to_the_next_valence_band_of_its_spin_eV": 0.1}, "ground_state": {"method": "r²SCAN", "program": "dft", "energy_above_hull_meV_per_atom": 71, "magnetic_order": "antiferromagnetic"}, "notes_on_the_results": {"notes": ["Electrons: 6.43 mₑ at 2° from [110], 130 at 7° from the normal to the ab plane and 430 at 8° from [1−10], with a harmonic mean of 18.1. Their density-of-states mass, with all bands and valleys, is 15.3 mₑ. At the edge's own wavevector, the next band of its spin lies 0.36 eV higher. Among the states within 0.1 eV of the edge, that vertical distance falls to about 0.15 eV.", "Holes: 2.61 mₑ at 26° from the normal to the ac plane, 42.0 at 18° from [1−1−1] and 59 at 26° from [111], with a harmonic mean of 7.07. Their density-of-states mass, with all bands and valleys, is 12.9 mₑ. At the edge's own wavevector, the next band of its spin lies 0.15 eV lower. Among the states within 0.1 eV of the edge, that vertical distance falls to about 0.10 eV.", "The gap of these bands, 1.36 eV, is well under HSE06's, 2.31, so their edges may be other states than the real ones, or have other shapes.", "The magnetic cell is twice as large as the crystal's primitive cell. That folds the bands, so the next band can be the same one, brought from another wavevector.", "The remaining notes are on the crystal's structure and ground state.", "The crystal's relaxation began in space group C2/m with 10 atoms in the primitive cell, and didn't keep that symmetry."], "on_the_method": {"known_error": "We have no test on magnets or on bands as narrow as its electrons' and holes', whose masses depend strongly on the functional, and whose real carriers often hop as small polarons."}}, "run_times": {"this_property": ["r²SCAN single point with band energies, 3 runs (20 atoms, 128 k-points, spin-polarised): from 36 s (bands at 82 k-points) to 53 s (bands at 230 k-points) on 16 vCPUs (AMD EPYC), summing to 2.3 min.", "BoltzTraP2, band interpolation and Boltzmann transport (20 atoms, 20 bands, 578 irreducible k-points): 10 s on 4 vCPUs (AMD EPYC).", "r²SCAN single point with band energies, 2 runs (20 atoms, 128 k-points, bands at 320 k-points, spin-polarised): 60 to 66 s each on 16 vCPUs (AMD EPYC).", "Together these used 72 vCPU-minutes."]}}